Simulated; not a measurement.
{"formula": "Cu(IO3)2", "space_group": "P2_1", "property": "lattice thermal conductivity", "of": {"temperature_K": 300}, "method": {"name": "the phonons' Boltzmann equation with three-phonon, four-phonon and isotope scattering but none by spins, and wave-like tunnelling between branches, on forces from r²SCAN", "program": "The DFT code, phono3py 4.13 and FourPhonon 1.3, with our own scripts for the force constants", "known_error": "In our test of r²SCAN near 300 K on 44 crystals that are bonded in three dimensions, it lay typically 13% above single crystals' measured values and 50% above polycrystals', and one in ten was off by a factor of 2. None of those was a metal or a magnet, or held hydrogen."}, "notes": ["The crystal is taken as perfectly ordered, and any mixing of its elements on one kind of site, as in a solid solution, would usually lower the conductivity, and greatly if their masses differ widely.", "The conductivity is a mean over directions, for the perfect lattice as it is at 0 K, whether or not that survives to this temperature.", "The force constants were fitted to the forces in 70 randomly displaced supercells, with Born charges found by perturbation theory with PBEsol+U, on the crystal as relaxed in that, with a U of 7 eV on Cu.", "The forces are those of the antiferromagnetic state that was calculated, at 0 K. Heat that the spins carry is left out, and so is their scattering of phonons. That scattering would lower the lattice's part, above all where the spins are disordered. In our test at 300 K, MnF₂, MnO and MnTe, and NiO and Fe₂O₃ with a U, came out at 0.7 to 1.4 times their measured conductivities, but Cr₂O₃ at 3.4 times.", "The strongest bonds set the cubic forces' share, which says little of a loosely held atom.", "The carriers' medians are weighted by the heat that each mode carries, and that of the free path needn't be the product of the other two. These medians follow whichever modes still carry the heat, so more scattering can raise them.", "Branches are counted from the lowest at each wavevector.", "The phonons' mesh has 405 wavevectors, and a listed mode's share of the heat is that of all its equivalent wavevectors together. The modes nearest Γ also stand for the longer waves that the mesh misses, so their shares, and those of the lowest frequencies, depend on the mesh.", "Tunnelling between branches is in the conductivity, and is left out of the shares of the heat and of the medians.", "An element's sites are numbered in the order in which the structure lists them.", "The heat capacity and the diffusivity too are the vibrations' alone.", "Wavevectors q are in the reciprocal axes of the conventional cell.", "The values leave out spin–orbit coupling.", "The remaining notes are on the crystal's structure and ground state.", "r²SCAN can choose the wrong magnetic order, or give one to a crystal that really has none."], "caution": "The crystal's structure or ground state is in some doubt; see the notes after the results.", "structure": {"cell": {"a": 5.598, "b": 5.124, "c": 9.278, "beta": 96.77}, "sites": [["Cu", "2a", 0.2193, 0, 0.2457], ["I", "2a", 0.2573, 0.0842, 0.9018], ["I", "2a", 0.2663, 0.5948, 0.5676], ["O", "2a", 0.0212, 0.7888, 0.6203], ["O", "2a", 0.0893, 0.3176, 0.7761], ["O", "2a", 0.1407, 0.1984, 0.067], ["O", "2a", 0.3477, 0.8019, 0.4189], ["O", "2a", 0.4574, 0.7519, 0.0869], ["O", "2a", 0.4991, 0.725, 0.7052]], "relaxed_in": "r²SCAN", "starting_structure": "a calculated one from the Materials Project"}, "values": {"conductivity_W_per_m_K": 1.6, "conductivity_by_axis_W_per_m_K": {"a": 1.8, "b": 1.2, "c": 1.7}, "principal_conductivities_W_per_m_K": [1.2, 1.4, 2.2], "isotopically_pure_conductivity_W_per_m_K": 1.6, "conductivity_in_100_nm_grains_W_per_m_K": 1.3, "conductivity_by_axis_within_one_100_nm_grain_W_per_m_K": {"a": 1.5, "b": 1.0, "c": 1.4}, "frequency_below_which_heat_is_carried_in_100_nm_grains_cm-1": {"50%": 43, "90%": 141}, "percent_of_heat_by_the_lowest_three_branches_in_100_nm_grains": 71, "lattice_thermal_diffusivity_mm2_per_s": 0.72, "isochoric_heat_capacity_MJ_per_m3_K": 2.21, "heat_carriers": {"median_free_path_nm": 15, "median_speed_km_per_s": 2.1, "median_lifetime_ps": 7.2, "percent_of_heat_capacity_that_carries_half_the_heat": 0.71}, "frequency_below_which_heat_is_carried_cm-1": {"50%": 39, "90%": 114}, "percent_of_heat_by_frequency_cm-1": {"0 to 25": 25, "25 to 50": 42, "50 to 75": 16, "75 to 100": 5, "100 to 125": 2, "125 to 150": 2, "150 to 175": 1, "175 to 200": 1, "200 to 225": 1, "over 225": 5}, "percent_of_heat_by_branch": {"1": 28, "2": 24, "3": 25, "4": 4, "5": 4, "6": 2, "7 to 54": 14}, "modes_that_carry_the_most_heat": [{"branch": 3, "at": "q = (1/9, 0, 0)", "equivalent_wavevectors": 2, "frequency_cm-1": 28, "speed_km_per_s": 4.3, "lifetime_ps": 20, "percent_of_heat": 3.8}, {"branch": 3, "at": "q = (0, 0, 1/5)", "equivalent_wavevectors": 2, "frequency_cm-1": 30, "speed_km_per_s": 4.2, "lifetime_ps": 19, "percent_of_heat": 3.8}, {"branch": 3, "at": "q = (1/9, 1/9, 0)", "equivalent_wavevectors": 4, "frequency_cm-1": 39, "speed_km_per_s": 4.0, "lifetime_ps": 9.4, "percent_of_heat": 2.9}, {"branch": 3, "at": "q = (0, 1/9, 0)", "equivalent_wavevectors": 2, "frequency_cm-1": 21, "speed_km_per_s": 2.9, "lifetime_ps": 28, "percent_of_heat": 2.8}, {"branch": 3, "at": "q = (0, 1/9, 1/5)", "equivalent_wavevectors": 4, "frequency_cm-1": 43, "speed_km_per_s": 3.8, "lifetime_ps": 8.7, "percent_of_heat": 2.5}, {"branch": 1, "at": "q = (1/9, 1/9, 0)", "equivalent_wavevectors": 4, "frequency_cm-1": 17, "speed_km_per_s": 1.9, "lifetime_ps": 34, "percent_of_heat": 2.4}, {"branch": 1, "at": "q = (0, 1/9, 1/5)", "equivalent_wavevectors": 4, "frequency_cm-1": 15, "speed_km_per_s": 2.0, "lifetime_ps": 28, "percent_of_heat": 2.1}, {"branch": 2, "at": "q = (0, 1/9, 0)", "equivalent_wavevectors": 2, "frequency_cm-1": 18, "speed_km_per_s": 2.5, "lifetime_ps": 24, "percent_of_heat": 1.7}], "heat_capacity_weighted_anharmonic_linewidth_percent_of_frequency": 3.5, "cubic_forces_at_classical_thermal_displacements_percent_of_harmonic": 17, "four_phonon_percent_of_heat_carrying_phonons_scattering": 14, "tunnelling_percent_of_conductivity": 20}, "ground_state": {"method": "r²SCAN", "program": "dft", "energy_above_hull_meV_per_atom": 0, "magnetic_order": "antiferromagnetic"}, "notes_on_the_results": {"notes": ["The direction of the lowest principal value lies along b.", "The conductivity would be 15% higher without four-phonon scattering, and unchanged in the relaxation-time approximation.", "Our own correction for the longest sound waves, which phono3py's mesh samples poorly, gives 13% of the conductivity.", "The grains' walls are taken to scatter every phonon. The conductivity in grains includes 0.33 W/(m K) of tunnelling, which was calculated again with the walls' scattering added to the modes' widths. The values by axis within one grain include tunnelling.", "Tunnelling isn't calculated again for the mean values without four-phonon scattering and with one isotope of each element, but is held at 0.32 W/(m K).", "By the fitted force constants, the lowest optical mode at Γ is 69 cm⁻¹, with 60% of its kinetic energy on I (35% on I2 and 25% on I1) and 31% on O (14% on O4); and the lowest mode of the waves that double the cell, at q = (0, 0, 1/2), is 37 cm⁻¹, with 68% of its kinetic energy on I (40% on I2 and 28% on I1) and 23% on O. Under 40 cm⁻¹ the fit can be off by tens of cm⁻¹, and can hide a weak instability. A mode can be low because its atoms are heavy, so these shares needn't show which atom is held most loosely.", "A separate calculation of its harmonic spectrum, by frozen waves, found no imaginary mode at its own wavevectors.", "The remaining notes are on the crystal's structure and ground state.", "Without a U, the gap in r²SCAN of a compound with moments on an open d shell can be several times too narrow."]}, "run_times": {"this_property": ["Drawing of randomly displaced supercells: 3 s on 4 vCPUs (AMD EPYC).", "r²SCAN single point, 74 runs (spin-polarised): from 37 s (108 atoms, 4 k-points) to 3.6 min (180 atoms, 2×2×2 k-mesh) on 16 vCPUs, summing to 1.9 h.", "PBEsol+U single point, 2 runs (36 atoms, 18 k-points, spin-polarised): 34 to 55 s each on 4 vCPUs (AMD EPYC).", "PBEsol+U single point (36 atoms, 84 k-points, spin-polarised): 32 s on 16 vCPUs (AMD EPYC).", "PBEsol+U search for the lowest filling of the orbitals (36 atoms, 9 k-points, spin-polarised, light settings): 68 s on 4 vCPUs (AMD EPYC).", "PBEsol+U relaxation (36 atoms, 18 k-points, spin-polarised, 9 steps): 39 s on 16 vCPUs (AMD EPYC).", "PBEsol+U single point with band energies, 3 runs (36 atoms, 84 k-points, spin-polarised): from 41 s (bands at 11 k-points) to 65 s (bands at 53 k-points) on 16 vCPUs (AMD EPYC), summing to 2.6 min.", "PBEsol+U DFPT permittivity and Born charges with their ground state (36 atoms, 32 k-points, further k-points of its own for the field's response, spin-polarised): 1.8 min on 16 vCPUs (AMD EPYC).", "phono3py and FourPhonon, phonon Boltzmann transport with three-phonon scattering and randomly sampled four-phonon processes, after a fit of force constants to given forces (18 atoms, 405 three-phonon q-points): 12 min on 16 vCPUs (AMD EPYC).", "Together these used 35 vCPU-hours."]}}